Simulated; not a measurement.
{"material": "amorphous Zr₆₀Ta₃₁Hf₉", "family": "amorphous metals", "design": {"base": "Zr", "second": "Ta", "second_percent": 31, "third": "Hf", "third_percent": 9, "fourth": null, "fourth_percent": 0}, "nominal_atomic_percent": {"Hf": 9.0, "Ta": 31.0, "Zr": 60.0}, "method": "One cell of this glass, which learned potentials quenched from the melt and DFT then relaxed. One cell's values scatter about the glass's. So fast a quench leaves more disorder than a real glass has, and the composition may really crystallise or unmix. VASP then calculated the cells in r²SCAN at one k-point, without spin. A cell counts as relaxed if no force is over 0.15 eV/Å. For the moduli, our DFT code relaxed the atoms of this cell further, to a tolerance of 0.01 eV/Å, in r²SCAN at one k-point, at VASP's volume and with spin treated as in VASP. Atoms moved by up to 0.64 Å, so the moduli are of a slightly different structure from the other values'. Our DFT code then relaxed the atoms again under each of six strains, at ±1%. A cell gives no moduli if an atom then moves by over 0.15 Å. One k-point is coarse for a metal, so a finer mesh could move the moduli either way. The moduli are Voigt's averages, an upper bound. Neighbours are counted within the mean of their solid-angle shells, and their means are over the atoms. The mean bond length averages each kind of bond's median. The formation energy is from the elements' crystals and molecules, whose runs had their own cutoff and k-meshes, with no correction.", "check_against_measurements": {"summary": "Against measurements on amorphous metals, this method's mean error, and its root-mean-square error in a change, were: density 3% high and 9% (31 cases); Young's modulus 9% low and 17% (58 cases, and 2 with no value). Over amorphous materials of all sorts, they were 1% high and 2% for 50 bond lengths, and 1% high and 13% for 53 coordination numbers. No formation energy or thermal conductivity was compared. Magnetisations were compared almost only for alloys rich in Fe, Co and Ni. The spins start parallel, so a dilute alloy can keep a moment here and really be no ferromagnet, as Co₄₅Y₅₅ did, with 0.12 T. Moduli for which DFT relaxed the atoms under strain, as here, weren't compared with measurements. In those that were, a learned potential proposed how the atoms shift, which relaxes them less fully, and so gives stiffer values. So this record's method is probably further below measured moduli, on average, than that comparison shows.", "properties": {"density": {"bar": "missed, with an error in a change of 9%, against a bar of 5.5% and 80% for predicting no change", "least_change_taken_as_resolved": "10%"}, "Young's modulus": {"bar": "unchecked", "least_change_taken_as_resolved": "22%"}}}, "atoms_in_the_cell": {"Hf": 9, "Ta": 30, "Zr": 59}, "density_g_per_cm3": 9.692, "youngs_modulus_gpa": 58.124, "mean_coordination": 12.286, "mean_bond_length_angstrom": 3.135, "formation_energy_ev_per_atom": 0.166, "bulk_modulus_gpa": 106.601, "shear_modulus_gpa": 20.624, "failures": [], "structure_from_the_learned_potential": {"cubic_cell_side_angstrom": 12.884, "positions_angstrom": {"Hf": [[8.527, 11.317, 12.021], [11.833, 6.676, 3.307], [9.07, 9.526, 9.463], [1.826, 6.757, 2.236], [8.081, 2.221, 0.256], [3.195, 2.694, 10.944], [0.32, 11.81, 8.776], [10.456, 8.754, 5.25], [2.808, 4.571, 8.483]], "Ta": [[2.814, 4.978, 12.859], [7.217, 6.82, 9.823], [9.443, 2.762, 2.761], [5.317, 6.387, 7.785], [11.44, 5.905, 11.553], [7.239, 4.336, 2.241], [3.023, 12.479, 9.699], [2.221, 3.984, 2.859], [11.847, 8.874, 10.652], [0.786, 0.928, 3.815], [5.196, 1.32, 5.53], [5.244, 3.9, 6.704], [0.04, 4.905, 0.864], [9.125, 10.971, 4.27], [3.345, 0.265, 12.53], [0.572, 3.994, 10.714], [10.849, 11.821, 10.365], [10.076, 6.896, 9.242], [7.361, 7.148, 1.794], [1.245, 12.3, 1.435], [1.522, 1.795, 8.723], [4.877, 3.527, 3.846], [1.565, 9.51, 1.773], [12.618, 1.109, 6.515], [11.723, 1.514, 9.219], [4.213, 1.848, 8.241], [10.836, 4.199, 9.35], [3.871, 11.02, 1.404], [12.879, 6.364, 9.053], [7.414, 8.739, 4.167]], "Zr": [[8.641, 4.596, 11.17], [9.251, 7.893, 12.134], [10.701, 0.645, 4.397], [2.231, 9.304, 9.702], [2.526, 0.106, 6.393], [3.756, 8.25, 0.124], [6.874, 10.106, 1.592], [9.621, 8.903, 2.188], [0.454, 0.636, 11.459], [9.072, 1.542, 10.19], [10.111, 2.585, 6.808], [8.139, 4.79, 7.869], [6.713, 1.409, 2.898], [7.655, 10.433, 6.658], [2.451, 11.122, 4.007], [4.361, 8.724, 3.119], [12.113, 8.985, 7.84], [9.019, 12.489, 1.93], [7.136, 1.801, 7.889], [11.441, 10.952, 0.13], [12.132, 7.993, 0.708], [11.682, 1.16, 1.63], [6.153, 12.727, 0.487], [6.338, 6.109, 4.789], [0.011, 3.837, 7.448], [3.497, 5.916, 5.106], [4.797, 10.911, 11.298], [2.431, 2.892, 5.636], [4.111, 6.673, 10.428], [4.852, 2.888, 0.722], [5.748, 4.076, 9.801], [5.523, 9.152, 8.846], [4.655, 5.834, 2.118], [1.274, 7.049, 11.653], [7.484, 11.939, 9.342], [6.187, 5.589, 12.503], [9.878, 5.324, 1.171], [0.815, 5.68, 5.379], [1.483, 10.604, 11.937], [3.55, 0.958, 2.889], [10.921, 5.911, 6.589], [7.71, 3.315, 5.121], [5.11, 11.911, 7.493], [11.954, 10.781, 3.003], [7.924, 0.292, 5.47], [2.413, 7.37, 7.578], [12.588, 11.192, 5.74], [1.495, 2.352, 0.73], [8.101, 7.572, 7.002], [4.971, 8.787, 5.969], [11.045, 2.931, 12.154], [2.421, 10.231, 7.026], [5.821, 1.12, 10.765], [12.087, 3.524, 3.933], [10.218, 12.244, 7.52], [0.943, 8.562, 4.731], [9.134, 5.885, 4.07], [6.548, 8.741, 11.819], [5.64, 11.431, 4.144]]}}, "structure_relaxed_by_dft": {"cubic_cell_side_angstrom": 12.861, "positions_angstrom": {"Hf": [[8.504, 11.034, 11.965], [11.77, 6.718, 3.123], [9.128, 9.387, 9.324], [1.804, 6.803, 2.2], [8.041, 2.389, 0.387], [3.178, 2.679, 10.954], [0.337, 11.78, 8.756], [10.422, 8.796, 5.217], [2.748, 4.561, 8.553]], "Ta": [[2.826, 4.958, 0.036], [7.24, 6.784, 9.885], [9.43, 2.831, 2.922], [5.292, 6.343, 7.81], [11.442, 5.85, 11.552], [7.266, 4.434, 2.428], [3.017, 12.546, 9.642], [2.268, 4.006, 2.843], [11.903, 8.78, 10.593], [0.795, 0.955, 3.853], [5.213, 1.324, 5.569], [5.163, 3.93, 6.732], [0.022, 4.85, 0.9], [8.922, 10.966, 4.135], [3.294, 0.312, 12.519], [0.515, 3.897, 10.667], [10.838, 11.562, 10.256], [10.078, 6.779, 9.273], [7.44, 7.182, 1.833], [1.119, 12.334, 1.413], [1.475, 1.81, 8.722], [4.863, 3.601, 3.902], [1.531, 9.617, 1.694], [12.55, 1.112, 6.453], [11.589, 1.402, 9.164], [4.291, 1.854, 8.26], [10.792, 4.052, 9.336], [3.85, 11.143, 1.362], [12.847, 6.266, 9.031], [7.342, 8.767, 4.098]], "Zr": [[8.641, 4.404, 11.029], [9.255, 7.843, 12.08], [10.695, 0.567, 4.281], [2.476, 9.226, 9.703], [2.558, 0.134, 6.442], [3.618, 8.326, 0.066], [6.841, 10.173, 1.592], [9.639, 8.918, 2.08], [0.434, 0.65, 11.405], [9.146, 1.104, 10.707], [10.157, 2.609, 6.649], [8.099, 4.813, 7.83], [6.74, 1.295, 2.942], [7.506, 10.427, 6.604], [2.477, 11.162, 4.017], [4.315, 8.776, 3.036], [12.154, 8.941, 7.795], [9.03, 12.516, 1.725], [7.393, 1.816, 8.064], [11.422, 11.021, 0.108], [12.204, 8.047, 0.626], [11.629, 1.262, 1.639], [6.206, 12.774, 0.334], [6.32, 6.158, 4.807], [0.001, 3.83, 7.437], [3.388, 5.913, 5.031], [4.74, 10.966, 11.245], [2.389, 2.946, 5.644], [4.151, 6.561, 10.511], [4.813, 2.964, 0.782], [5.715, 4.07, 9.83], [5.588, 9.074, 8.773], [4.703, 5.973, 2.075], [1.295, 6.926, 11.563], [7.534, 11.82, 9.327], [6.43, 5.601, 12.546], [9.791, 5.285, 1.115], [0.654, 5.708, 5.278], [1.384, 10.647, 11.793], [3.508, 1.049, 2.943], [10.875, 5.959, 6.638], [7.645, 3.365, 5.226], [5.117, 11.894, 7.514], [11.91, 10.669, 2.996], [7.92, 0.352, 5.52], [2.323, 7.278, 7.549], [12.682, 11.205, 5.723], [1.472, 2.333, 0.785], [8.101, 7.596, 6.964], [4.812, 8.768, 5.928], [11.044, 2.909, 12.185], [2.342, 10.234, 7.042], [5.871, 1.181, 10.683], [12.125, 3.499, 3.992], [10.205, 12.047, 7.39], [0.948, 8.534, 4.711], [9.204, 5.889, 4.188], [6.448, 8.742, 11.757], [5.605, 11.404, 4.189]]}}, "run_times": ["tight r²SCAN relaxation in our DFT code, 5 runs (98 to 102 atoms): 45 to 168 s each on 16 vCPUs (AMD EPYC, Intel Xeon).", "r²SCAN relaxations in our DFT code at a strain of each sign, 17 runs (98 to 102 atoms): 112 to 600 s each on 16 vCPUs (AMD EPYC, Intel Xeon)."]}